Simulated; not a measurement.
{"formula": "Cs3KCd2Sn2", "space_group": "Pm", "property": "Mössbauer parameters", "of": {"nucleus": "119Sn"}, "method": {"name": "r²SCAN", "program": "dft", "known_error": "In our tests its isomer shifts missed 27 measured ones by 0.12 mm/s on average, and its splittings were typically a quarter off, and too large for tin(II)."}, "notes": ["The parameters are for atoms at rest. Velocities are for the γ ray of 23.87 keV. The splitting has the sign of eQVzz, for the excited level's tabulated quadrupole moment Q of −132 mb (Stone, IAEA, INDC(NDS)-0833, 2021). A site's number counts its element's sites in the structure's order.", "The isomer shift is against CaSnO₃ or SnO₂, from the density at the nucleus by a straight line that is fitted to the measured shifts of 27 sites. How well it ranks similar crystals hasn't been tested.", "Spin–orbit coupling is left out, which can move the gradients at and beside Sn. In our tests it moved some heavy elements' by next to nothing, and Bi's in Bi₂Se₃ by over half."], "structure": {"cell": {"a": 7.136, "b": 6.863, "c": 7.636, "beta": 106.99}, "sites": [["Cs", "1a", 0, 0, 0], ["Cs", "1a", 0.3536, 0, 0.6774], ["Cs", "1b", 0.081, 0.5, 0.3614], ["K", "1b", 0.7389, 0.5, 0.6881], ["Cd", "2c", 0.5399, 0.2479, 0.1902], ["Sn", "1a", 0.7836, 0, 0.4424], ["Sn", "1b", 0.3221, 0.5, 0.9239]], "relaxed_in": "r²SCAN", "starting_structure": "a calculated one from the Open Quantum Materials Database"}, "values": {"sites": {"Sn1": {"isomer_shift_mm_per_s": 2.08, "quadrupole_splitting_mm_per_s": 0.51, "Vzz_1e21_V_per_m2": -6.03, "asymmetry": 0.32, "Vzz_axis": "at 84° to its shortest bond (to Cd)"}, "Sn2": {"isomer_shift_mm_per_s": 2.09, "quadrupole_splitting_mm_per_s": -0.35, "Vzz_1e21_V_per_m2": 4.04, "asymmetry": 0.56, "Vzz_axis": "at 43° to its shortest bond (to Cd)"}}, "mean_isomer_shift_mm_per_s": 2.08}, "ground_state": {"method": "r²SCAN", "program": "dft", "energy_above_hull_meV_per_atom": 9, "magnetic_order": "none"}, "notes_on_the_results": {"notes": ["By Löwdin's projections, Sn1's valence shell holds 1.62 s and 3.59 p electrons, of which the p orbital along the axis of Vzz holds 1.24 electrons, and the two across it 1.17 each on average; Sn2's valence shell holds 1.63 s and 3.58 p electrons, of which the p orbital along the axis of Vzz holds 1.20 electrons, and the two across it 1.19 each on average. These counts move charge from anions to cations, so they compare only between sites with like neighbours, and to about 0.03 electron. In our tests an imbalance of under 0.2 electron followed the gradient poorly. In a few test crystals an s electron was worth about +3.6 mm/s of shift, and a p electron −0.4.", "The remaining notes are on the crystal's structure and ground state.", "At its size, the gap in r²SCAN is typically 20 to 40% too narrow, by our tests, and can be under half the real one."]}, "run_times": {"this_property": ["r²SCAN single point with electric field gradients (8 atoms, 120 k-points): 34 s on 4 vCPUs (Intel Xeon).", "r²SCAN single point (8 atoms, 120 k-points): 35 s on 4 vCPUs (Intel Xeon).", "Together these used 4.6 vCPU-minutes."]}}